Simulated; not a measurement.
{"material": "amorphous SiO₂/largely crystalline HfO₂ with an oxide layer of 75% Sc and 25% Ga", "family": "dipole layers between amorphous silica and largely crystalline hafnia", "design": {"dopant": "Ga", "codopant": "Sc", "share": 75}, "added_cations_1e14_per_cm2": {"Ga": 1.81, "Sc": 5.44}, "method": "Learned potentials made this structure. NEP89 quenched the two films, and PET-MAD relaxed them, and then, with every mass set to 25 u, melted the middle of the stack at 5000 K, held it at 3200 K for 4.5 ps, cooled it to 1400 K in 9 ps and then to 100 K, and relaxed it. r²SCAN at 500 eV (PAW, Γ point, dipole correction) then relaxed it for up to 12 steps, towards 0.12 eV/Å. Atoms tagged 0 stayed where the potentials put them, and those tagged 2 moved as one body. The undoped stacks' and crystalline oxides' values were calculated beforehand in the DFT code, with the same PAW files. A threshold shift is the vacuum step of a blank, which is the same stack with a layer of HfO₂, less this stack's.", "check_against_measurements": "This method missed its check: for six elements, differences between mean shifts were 0.32 V off, where 0.25 was allowed and predicting no change gives 0.44. That supports a large change's direction, and not its size. The other quantities are unchecked. No measured shift was compared for Ga. Measured with Sc alone, in other stacks: −0.05 V for a whole film of its oxide, with fixed charge taken out (Adachi et al., ECS Transactions 11(4), 157, 2007).", "limits": "There is no silicon channel, gate metal or fixed charge, and the layer was put at the interface by hand. The potentials have no explicit long-range electrostatics. PET-MAD's energies favour large dipoles more than r²SCAN's do, so it probably exaggerates differences between layers. The slab's free faces can set its gap. The melt's height is fixed by an assumed volume for each oxide, which the added thickness mostly repeats.", "note": "This is one small glass. Its step scatters from glass to glass by 0.6 to 1.2 V, depending on the layer, so only the mean of many is a prediction. A state's shares are as the DFT code divides it among the atoms, and another division would give other shares.", "zero_of_the_shifts": "The blank only adds HfO₂ to HfO₂, which should shift nothing, yet its vacuum step lies 0.26 ± 0.05 V from that of the stack with no layer, for an unknown cause. So the zero of these shifts is unsure by about that much, and those from the blank were mostly more negative than the measured ones. This layer's mean shift is negative from the blank and positive from the stack with no layer, so the calculation doesn't show which way it moves a threshold.", "threshold_shift_of_all_cells_V": {"mean": -0.206, "standard_error": 0.065, "cells": 125, "mean_from_the_stack_with_no_layer": 0.062}, "r2SCAN": {"vacuum_step_hafnia_less_silica_eV": -1.144, "slab_gap_eV": 4.106, "highest_filled_state_shares": {"O": 0.95, "Si": 0.0, "Hf": 0.04, "Ga": 0.01, "Sc": 0.0}, "lowest_empty_state_shares": {"O": 0.47, "Si": 0.03, "Hf": 0.16, "Ga": 0.12, "Sc": 0.22}, "threshold_shift_V": -0.238, "largest_force_left_eV_per_angstrom": 0.09, "dopants": {"Ga": {"effective_coordination_number": 4.0, "oxygen_bond_angstrom": 1.879, "share_of_its_oxygens_on_Si": 0.44, "share_of_its_oxygens_on_Hf": 0.56}, "Sc": {"effective_coordination_number": 4.94, "oxygen_bond_angstrom": 2.077, "share_of_its_oxygens_on_Si": 0.36, "share_of_its_oxygens_on_Hf": 0.72}}, "Si_O_Si_bridges": 42, "oxygens_on_one_Si": 12, "O_O_bonds": 0}, "structure_from_the_learned_potentials": {"cell_angstrom": [10.5, 10.5, 29.0], "elements": "O O O O O O O O Si O Si O O O Si O Si O O Si O Si O O Si Si Si O O O Si O O O Si O Si O O O Si O O O O O O O O Si Si Si Si O Si O O O O Si O O Si O Si O Si O O O Si Si Hf O O Hf Hf O O O O Hf O O O O O Hf O Hf O O O O Hf O O Hf O Hf O Hf O O O O O O Hf O O O O Hf Hf Hf O Hf O O Hf O O O Hf O Hf O O O Hf Hf O O Hf O Hf O O O Hf O Hf O O Ga Sc O Sc O O Sc Ga O Sc O O O O O Sc Sc O O", "tags": "00101010110110110010100000011110010101010110100010100010111100111010101121212222121221211112112121121212221122221211212211212212212211211112121111111111111111111111", "positions_angstrom": [[5.346, 7.885, 5.744], [6.791, 5.822, 6.144], [8.108, 9.352, 9.993], [0.037, 2.566, 6.959], [6.198, 5.672, 12.648], [3.437, 4.273, 8.378], [8.332, 7.428, 11.7], [1.665, 0.792, 5.991], [2.335, 7.768, 13.622], [7.202, 1.152, 10.917], [1.586, 2.216, 6.754], [7.13, 4.804, 10.083], [1.43, 9.643, 10.412], [2.336, 8.826, 7.49], [8.106, 0.434, 9.729], [1.65, 3.292, 10.134], [7.77, 0.373, 6.592], [4.191, 5.452, 6.12], [8.273, 4.199, 12.283], [1.474, 7.513, 7.966], [5.671, 3.292, 11.92], [8.383, 5.905, 6.414], [7.542, 0.557, 8.188], [5.347, 9.317, 7.94], [9.937, 8.491, 6.203], [5.214, 8.133, 9.054], [2.143, 9.734, 6.129], [10.331, 6.014, 12.691], [4.739, 10.039, 15.965], [3.849, 8.537, 9.866], [0.259, 0.043, 11.064], [5.153, 6.782, 8.139], [8.458, 3.424, 8.279], [2.966, 3.131, 12.311], [2.932, 2.97, 9.193], [4.129, 0.895, 12.152], [5.375, 6.476, 6.542], [8.484, 1.126, 13.205], [8.534, 5.994, 8.039], [0.771, 8.1, 14.001], [9.028, 3.075, 6.781], [6.011, 1.224, 13.724], [9.737, 4.935, 10.225], [8.937, 9.77, 6.293], [2.497, 7.792, 12.021], [9.098, 7.178, 5.667], [3.725, 9.862, 5.688], [1.899, 6.135, 7.186], [9.717, 0.737, 10.007], [8.52, 4.809, 9.149], [7.34, 8.537, 11.15], [2.922, 4.879, 6.948], [5.168, 9.394, 6.311], [10.449, 7.977, 7.658], [4.744, 8.5, 15.421], [0.84, 8.941, 5.424], [6.173, 7.835, 10.294], [1.012, 1.276, 11.828], [10.099, 9.693, 12.333], [1.495, 2.828, 11.669], [6.382, 10.398, 5.878], [2.355, 1.893, 8.14], [2.394, 8.33, 10.489], [4.162, 2.392, 10.023], [7.065, 0.696, 12.554], [8.192, 1.866, 6.084], [4.318, 2.406, 11.635], [2.261, 3.598, 6.156], [1.661, 7.23, 9.546], [8.988, 4.465, 5.929], [9.736, 4.746, 11.849], [6.773, 4.522, 11.666], [4.136, 2.427, 23.15], [7.327, 6.58, 17.36], [2.846, 4.18, 23.52], [3.113, 5.285, 16.136], [1.47, 4.179, 22.051], [0.348, 9.429, 21.754], [8.128, 5.922, 21.56], [8.122, 9.424, 21.559], [0.089, 2.942, 19.244], [4.132, 9.427, 23.151], [2.128, 4.223, 19.943], [5.601, 5.928, 21.753], [5.286, 7.677, 23.572], [9.055, 0.695, 18.764], [2.874, 9.427, 21.568], [5.594, 7.522, 18.065], [9.792, 1.952, 15.625], [1.757, 2.451, 15.747], [2.833, 3.541, 17.269], [8.092, 7.676, 23.512], [6.601, 0.548, 19.65], [6.859, 9.562, 12.353], [1.469, 7.68, 22.052], [7.003, 7.634, 19.796], [2.841, 0.677, 23.522], [2.686, 9.664, 19.339], [1.899, 7.688, 19.894], [4.138, 5.927, 23.148], [1.324, 4.384, 15.342], [6.721, 4.179, 22.046], [4.539, 9.057, 18.786], [0.033, 7.68, 23.576], [5.288, 4.178, 23.573], [2.844, 7.68, 23.524], [8.432, 3.746, 17.812], [2.465, 6.395, 14.466], [9.381, 9.427, 23.143], [2.878, 5.931, 21.567], [0.35, 2.43, 21.754], [5.597, 9.43, 21.755], [9.412, 9.739, 15.597], [9.382, 2.428, 23.144], [5.472, 0.432, 17.831], [10.049, 0.471, 14.163], [5.284, 0.679, 23.575], [2.044, 2.428, 19.0], [8.091, 0.68, 23.508], [0.031, 0.678, 23.572], [8.404, 8.01, 16.235], [4.208, 7.382, 16.492], [8.094, 4.181, 23.521], [4.789, 5.952, 18.906], [6.714, 0.679, 22.043], [8.124, 2.436, 21.56], [7.948, 9.545, 19.372], [0.353, 5.93, 21.759], [0.035, 4.177, 23.574], [1.516, 0.662, 19.974], [1.467, 0.679, 22.05], [9.382, 5.926, 23.146], [7.273, 4.101, 19.988], [10.117, 6.9, 16.45], [6.716, 7.679, 22.042], [4.921, 4.832, 15.364], [2.926, 5.923, 19.493], [9.321, 8.708, 18.114], [6.233, 7.909, 15.102], [2.876, 2.425, 21.568], [8.005, 5.779, 19.223], [5.598, 2.43, 21.755], [8.748, 2.609, 19.431], [9.844, 6.128, 19.235], [8.668, 7.057, 14.443], [9.638, 7.8, 12.878], [3.814, 0.506, 14.035], [1.417, 9.265, 17.855], [5.662, 2.824, 15.088], [1.551, 0.814, 14.482], [0.302, 3.628, 12.367], [0.473, 7.378, 18.202], [8.266, 2.879, 16.234], [3.716, 0.992, 18.619], [6.638, 5.816, 14.513], [6.486, 1.855, 16.714], [1.268, 1.45, 17.359], [2.115, 6.193, 17.672], [3.702, 2.175, 15.096], [7.396, 3.944, 15.017], [0.282, 6.081, 14.775], [10.38, 10.487, 17.383], [3.595, 8.731, 14.186], [6.861, 9.286, 17.593]]}, "structure_after_r2SCAN": {"cell_angstrom": [10.5, 10.5, 29.0], "elements": "O O O O O O O O Si O Si O O O Si O Si O O Si O Si O O Si Si Si O O O Si O O O Si O Si O O O Si O O O O O O O O Si Si Si Si O Si O O O O Si O O Si O Si O Si O O O Si Si Hf O O Hf Hf O O O O Hf O O O O O Hf O Hf O O O O Hf O O Hf O Hf O Hf O O O O O O Hf O O O O Hf Hf Hf O Hf O O Hf O O O Hf O Hf O O O Hf Hf O O Hf O Hf O O O Hf O Hf O O Ga Sc O Sc O O Sc Ga O Sc O O O O O Sc Sc O O", "tags": "00101010110110110010100000011110010101010110100010100010111100111010101121212222121221211112112121121212221122221211212211212212212211211112121111111111111111111111", "positions_angstrom": [[5.346, 7.885, 5.744], [6.791, 5.822, 6.144], [8.19, 9.284, 9.91], [0.037, 2.566, 6.959], [6.338, 5.716, 12.669], [3.437, 4.273, 8.378], [8.468, 7.33, 11.596], [1.665, 0.792, 5.991], [2.712, 7.722, 13.507], [7.432, 1.108, 10.924], [1.586, 2.216, 6.754], [7.156, 4.837, 10.079], [1.6, 9.7, 10.332], [2.336, 8.826, 7.49], [8.212, 0.37, 9.676], [1.662, 3.228, 10.161], [7.77, 0.373, 6.592], [4.191, 5.452, 6.12], [8.376, 4.274, 12.249], [1.474, 7.513, 7.966], [5.754, 3.335, 11.904], [8.383, 5.905, 6.414], [7.542, 0.557, 8.188], [5.347, 9.317, 7.94], [9.937, 8.491, 6.203], [5.214, 8.133, 9.054], [2.143, 9.734, 6.129], [10.602, 5.993, 12.464], [5.254, 9.918, 15.818], [3.88, 8.59, 9.792], [0.361, -0.022, 10.985], [5.153, 6.782, 8.139], [8.458, 3.424, 8.279], [3.03, 3.025, 12.315], [2.932, 2.97, 9.193], [4.388, 0.874, 12.054], [5.375, 6.476, 6.542], [8.827, 0.902, 13.188], [8.534, 5.994, 8.039], [1.165, 8.018, 13.896], [9.028, 3.075, 6.781], [6.347, 1.175, 13.635], [9.803, 4.857, 10.145], [8.937, 9.77, 6.293], [2.757, 7.769, 11.91], [9.098, 7.178, 5.667], [3.725, 9.862, 5.688], [1.899, 6.135, 7.186], [9.839, 0.642, 9.906], [8.52, 4.809, 9.149], [7.459, 8.448, 11.083], [2.922, 4.879, 6.948], [5.168, 9.394, 6.311], [10.449, 7.977, 7.658], [5.098, 8.385, 15.302], [0.84, 8.941, 5.424], [6.201, 7.838, 10.283], [1.015, 1.208, 11.869], [10.308, 9.513, 12.205], [1.552, 2.761, 11.693], [6.382, 10.398, 5.878], [2.355, 1.893, 8.14], [2.47, 8.338, 10.437], [4.199, 2.445, 10.004], [7.39, 0.586, 12.526], [8.192, 1.866, 6.084], [4.432, 2.405, 11.605], [2.261, 3.598, 6.156], [1.671, 7.243, 9.547], [8.988, 4.465, 5.929], [9.858, 4.72, 11.762], [6.846, 4.569, 11.663], [4.96, 2.202, 22.929], [8.052, 6.392, 17.103], [3.671, 3.955, 23.299], [3.596, 5.175, 15.919], [2.295, 3.953, 21.83], [1.173, 9.204, 21.533], [8.952, 5.697, 21.339], [8.947, 9.198, 21.338], [0.813, 2.774, 19.069], [4.957, 9.202, 22.93], [2.967, 3.987, 19.724], [6.426, 5.702, 21.532], [6.111, 7.452, 23.351], [9.803, 0.472, 18.635], [3.699, 9.202, 21.347], [6.274, 7.342, 17.614], [10.393, 2.002, 15.273], [2.23, 2.362, 15.536], [3.365, 3.376, 17.022], [8.917, 7.45, 23.291], [7.338, 0.359, 19.441], [7.074, 9.472, 12.32], [2.294, 7.454, 21.831], [7.732, 7.429, 19.554], [3.666, 0.452, 23.301], [3.474, 9.432, 19.132], [2.698, 7.456, 19.694], [4.963, 5.702, 22.927], [1.821, 4.302, 15.137], [7.546, 3.953, 21.824], [5.335, 8.878, 18.528], [0.858, 7.454, 23.355], [6.113, 3.952, 23.352], [3.669, 7.455, 23.303], [9.14, 3.557, 17.595], [2.917, 6.299, 14.241], [10.206, 9.202, 22.922], [3.703, 5.706, 21.346], [1.175, 2.204, 21.533], [6.422, 9.204, 21.534], [10.071, 9.696, 15.566], [10.207, 2.203, 22.923], [6.187, 0.25, 17.649], [10.55, 0.398, 14.035], [6.109, 0.453, 23.354], [2.746, 2.232, 18.746], [8.916, 0.454, 23.287], [0.856, 0.453, 23.351], [9.144, 7.912, 16.143], [4.51, 7.294, 16.363], [8.918, 3.955, 23.3], [5.561, 5.793, 18.564], [7.539, 0.454, 21.822], [8.949, 2.211, 21.339], [8.65, 9.322, 19.184], [1.178, 5.705, 21.538], [0.86, 3.951, 23.353], [2.281, 0.426, 19.733], [2.292, 0.453, 21.829], [10.207, 5.701, 22.925], [7.992, 3.879, 19.772], [10.812, 6.769, 16.244], [7.541, 7.454, 21.821], [5.457, 4.749, 15.308], [3.748, 5.703, 19.293], [10.087, 8.493, 18.016], [6.592, 7.697, 15.201], [3.701, 2.2, 21.348], [8.669, 5.575, 18.987], [6.423, 2.204, 21.534], [9.477, 2.4, 19.208], [10.511, 5.889, 19.005], [9.094, 7.025, 14.321], [9.862, 7.712, 12.701], [4.261, 0.421, 13.936], [2.206, 9.002, 17.668], [6.132, 2.743, 15.012], [2.074, 0.67, 14.309], [0.355, 3.574, 12.371], [1.198, 7.116, 18.052], [8.837, 2.782, 16.002], [4.44, 0.819, 18.389], [7.127, 5.73, 14.446], [7.117, 1.71, 16.52], [1.87, 1.274, 17.132], [2.745, 5.893, 17.577], [4.175, 2.141, 14.886], [7.879, 3.856, 14.882], [0.779, 5.953, 14.52], [11.164, 10.216, 17.322], [4.011, 8.646, 14.043], [7.635, 9.104, 17.357]]}, "run_times": ["melt and quench of 2 cells with the learned potential PET-MAD, 64 runs (164 atoms): 4,152 to 5,146 s each on 4 vCPUs (AMD EPYC).", "r²SCAN relaxation, 127 runs (164 atoms): 97 to 1,127 s each on 16 vCPUs (AMD EPYC, Intel Xeon).", "HSE06 single point, 4 runs (164 atoms): 407 to 981 s each on 16 vCPUs (AMD EPYC, Intel Xeon)."]}